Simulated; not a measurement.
{"formula": "K4CuP2S8", "space_group": "P-1", "property": "effective masses", "method": {"name": "r²SCAN+rVV10 without spin–orbit coupling or phonons, as the bare bands' conductivity masses, averaged over each edge's carriers at 300 K", "program": "The DFT code and BoltzTraP2 26.3.1"}, "notes": ["A carrier's mass is the harmonic mean over directions.", "The distance to the next band is the least at one k-point, among the states within 0.1 eV of the edge.", "The moments are held in their order, which a real crystal may have lost at 300 K. Another order, even of nearly the same energy, can halve or double a heavy mass.", "Values are capped at 50 mₑ. A heavier mass is only rough, and the interpolation's noise can make it far too light.", "The remaining notes are on the crystal's structure and ground state.", "Without a U, the gap in r²SCAN+rVV10 of a compound with moments on an open d shell can be several times too narrow.", "r²SCAN+rVV10 can choose the wrong magnetic order, or give one to a crystal that really has none."], "caution": "Some of these results are doubtful; see the notes after them.", "structure": {"cell": {"a": 6.388, "b": 6.734, "c": 8.931, "alpha": 87.93, "beta": 80.53, "gamma": 83.99}, "sites": [["K", "2i", 0.2521, 0.7798, 0.5209], ["K", "2i", 0.3074, 0.3358, 0.1429], ["Cu", "1a", 0, 0, 0], ["P", "2i", 0.1666, 0.2722, 0.7409], ["S", "2i", 0.1408, 0.8087, 0.188], ["S", "2i", 0.2071, 0.5385, 0.8219], ["S", "2i", 0.2431, 0.2611, 0.5119], ["S", "2i", 0.3269, 0.0451, 0.8542]], "relaxed_in": "r²SCAN+rVV10", "starting_structure": "a calculated one from the Open Quantum Materials Database"}, "values": {"electron_mass_mₑ": 23, "electron_masses_by_direction_mₑ": {"at 2° from [01−1]": 9.5, "at 2° from the normal to the bc plane": 50, "at 17° from [011]": "over 50"}, "electron_density_of_states_mass_mₑ": 10, "effective_density_of_conduction_states_at_300_K_per_cm3": 8.2e+20, "distance_to_the_next_conduction_band_of_its_spin_eV": 1.72, "hole_mass_mₑ": 32, "hole_masses_by_direction_mₑ": {"at 17° from [11−1]": 19, "at 21° from a": 32, "at 24° from b": "over 50"}, "hole_density_of_states_mass_mₑ": 11, "effective_density_of_valence_states_at_300_K_per_cm3": 9.3e+20, "distance_to_the_next_valence_band_of_its_spin_eV": 0.59}, "ground_state": {"method": "r²SCAN+rVV10", "program": "dft", "energy_above_hull_meV_per_atom": 7, "magnetic_order": "antiferromagnetic"}, "notes_on_the_results": {"notes": ["Electrons: 9.48 mₑ at 2° from [01−1], 49.8 at 2° from the normal to the bc plane and 220 at 17° from [011], with a harmonic mean of 23.0. Their density-of-states mass, with all bands and valleys, is 10.2 mₑ. At the edge's own wavevector, the next band of its spin lies 1.98 eV higher. Among the states within 0.1 eV of the edge, that vertical distance falls to about 1.72 eV.", "Holes: 19.3 mₑ at 17° from [11−1], 31.9 at 21° from a and 110 at 24° from b, with a harmonic mean of 32.5. Their density-of-states mass, with all bands and valleys, is 11.1 mₑ. At the edge's own wavevector, the next band of its spin lies 0.80 eV lower. Among the states within 0.1 eV of the edge, that vertical distance falls to about 0.59 eV.", "The gap of these bands, 0.82 eV, is well under HSE06's, 1.92, but HSE06 can overstate the gaps of such compounds, so either may be the nearer.", "The magnetic cell is twice as large as the crystal's primitive cell. That folds the bands, so the next band can be the same one, brought from another wavevector."], "on_the_method": {"known_error": "We have no test on magnets or on bands as narrow as its electrons' and holes', whose masses depend strongly on the functional, and whose real carriers often hop as small polarons."}}, "run_times": {"this_property": ["r²SCAN+rVV10 single point with band energies, 5 runs (30 atoms, 60 k-points, spin-polarised): from 55 s (bands at 136 k-points) to 3.3 min (bands at 320 k-points) on 16 vCPUs, summing to 9.2 min.", "BoltzTraP2, band interpolation and Boltzmann transport (30 atoms, 4 bands, 133 irreducible k-points): 3 s on 4 vCPUs (AMD EPYC).", "Together these used 2.5 vCPU-hours."]}}